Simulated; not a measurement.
{"what": "The least recoil energy that knocks HfCl₃ off a surface, as in sputtering and in the ion step of plasma atomic layer etching", "surface": "chlorinated monoclinic HfO₂(-111), with 2.3 terminal Cl and 6.9 bridging Cl per nm²", "kick": "It's given to the group HfCl₃, led by its Hf, with ligands that it shared with its neighbours, along the outward normal. All its atoms get the same velocity, whereas a real collision usually hits one. Of a recoil of the Hf alone, only 63% would be the motion of the group as a whole, so its threshold could be quite different.", "series": "Other records change the material, its ending, the modifier, its coverage, the kicked atoms or the angle.", "method": "Born–Oppenheimer molecular dynamics in plane-wave PAW DFT, with r²SCAN in VASP, a cutoff of 400 eV and no dipole correction. It has Γ alone, Gaussian smearing of 0.08 eV, whose free energy it follows, and the PAW files Cl, Hf_pv and O.", "search": "The kicked atoms are given one common velocity, and the rest start still, at 0 K. Velocity Verlet moves them on VASP's forces, with no thermostat and a time step that keeps each move under about 0.1 Å. As bonds stretch, the electrons are solved again from spin-polarised starts, and a lower state is taken. A trial near the threshold then goes back to about where that state became the lower. The energy that it still gains is added to the outward motion of the kicked atoms and their ligands. A trial ends once the leading atom has turned back, or has come clear, with whatever it carries, by 2.5 Å more than the covalent radii's sum and at least 4 Å, or by 0.8 Å less once it's over the whole slab and pulled by under 0.2 eV/Å. One that does neither in 1.6 ps or 700 steps, or that nears the slab's next image, counts as not leaving. One that is clear counts as leaving if it has energy to spare. That is its kinetic energy along the normal, less the binding that remains and the numerical drift of the total energy, of which a hot molecule, or one with atoms that weren't kicked, is charged only its rise's share. The binding comes from the slab and the fragment calculated apart, each neutral and as it stands. Kicks are tried until one that takes it off and one that doesn't lie within 6%. That assumes that a stronger kick never does less, which can fail where the atom runs into others or can take them with it. Where that seemed likely, a weaker kick was tried too.", "limits": "This is one site and one direction, and counts only the first flight. What leaves is taken to be neutral, and the electrons stay in their lowest state that was found. Their total spin is free to change, which a real flight may be too quick for, and would then cost more. There are no vibrations, which would spread the threshold, and no spin–orbit coupling, which would lower it for a heavy open-shell atom. It isn't the ion energy at which sputtering begins, since an ion passes on only part of its energy, and that has to be turned outwards.", "check_against_measurements": "Three thresholds in r²SCAN were checked against electron-beam damage. A threshold's largest part is the energy to free an atom, which was checked by 24 elements' cohesive energies, without zero-point or spin–orbit terms. In r²SCAN those are a mean of 0.36 eV (6%) off, and the differences between elements 0.51 eV (25%), of which 94% have the right sign. The three thresholds meet the marks that were set beforehand, and those differences miss theirs, of 20%. Neither check has a surface of this sort, so it's unchecked.", "slab": "Hf₃₆Cl₂₄O₆₀, over 131 Å². The slab was cut from the bulk crystal, with 3 trilayers, of which the lowest is held. Some of the top layer's O were each exchanged for two Cl, at places that were sought with the learned potential PET-MAD and ranked in r²SCAN+rVV10. Its back has the same ending, which is held too. Its Cl are crowded, as close as about 3 Å, so taking one off also releases strain. Its lattice is r²SCAN+rVV10's, from our DFT code. Its free atoms were relaxed in r²SCAN in VASP, to a largest force of 0.03 eV/Å.", "threshold_in_r²SCAN": {"eV": 16.8, "between_eV": [16.31, 17.21], "found": "as the middle of those two kicks, to within 2.7%", "the_Hf_leaves_just_above_it_as": "HfCl₃", "ratio_to_the_frozen_removal_energy": 1.09}, "the_kicked_atoms": {"about": "In r²SCAN, before the kick. Bonds are judged by distance, up to 1.25 times the covalent radii's sum, but none is counted between a compound's cations, and only one for an H on a non-metal. Bader's charges scatter by about 0.1 e between like atoms.", "kicked_mass_Da": 284.8, "depth_of_the_Hf_under_the_highest_atom_Å": 2.16, "bonds_to_the_rest_Å": {"Hf–O": [2.01, 2.01, 2.02, 2.17], "Cl–Hf": [2.49, 2.56, 2.71, 2.72, 3.28]}, "bonds_within_the_group_Å": {"Hf–Cl": [2.55, 2.56, 2.68]}, "Bader_charges_e": {"the_kicked_Hf": 2.54, "the_whole_group": 0.6, "mean_of_the_atoms_that_hold_it": {"Hf": 2.57, "O": -1.27}}, "the_slab's_gap_on_these_k_points_eV": 3.66}, "frozen_removal_energy": {"about": "The energy to take the kicked atoms far away with every atom frozen, theirs and the slab's, as single points on the r²SCAN structure. The slab and the free atoms are each neutral, and each the lowest that a few starting spins led to. The other methods start from r²SCAN's electronic states, and only rVV10 has long-range dispersion. Nothing relaxes, so it's more than a desorption energy.", "eV": {"r²SCAN": 15.31, "r²SCAN+rVV10": 16.21, "PBEsol": 14.93, "RPBE": 11.65, "HSE06": 15.21}, "the_methods": "agree that it costs energy", "spread_eV": 4.56, "spread_%_of_r²SCAN's": 29.8, "moments_in_r²SCAN_μB": {"free HfCl₃": 1, "the slab that is left": 1.0}}, "trials_in_r²SCAN": [{"kick_eV": 16.31, "outcome": "the Hf turned back", "after_fs": 520, "steps_calculated": 176, "highest_rise_of_the_group's_centre_Å": 4.19, "drift_of_the_total_energy_%_of_the_kick": 4.1}, {"kick_eV": 17.21, "outcome": "HfCl₃ leaves", "after_fs": 410, "steps_calculated": 140, "highest_rise_of_the_group's_centre_Å": 6.45, "binding_that_remains_eV": 0.88, "spare_eV": 0.7, "gained_by_changes_of_spin_state_eV": 0.03, "drift_of_the_total_energy_%_of_the_kick": 3.6}, {"kick_eV": 18.16, "outcome": "HfCl₃ leaves", "after_fs": 392, "steps_calculated": 147, "highest_rise_of_the_group's_centre_Å": 7.03, "binding_that_remains_eV": 0.91, "spare_eV": 1.5, "gained_by_changes_of_spin_state_eV": 0.04, "drift_of_the_total_energy_%_of_the_kick": 3.4}, {"kick_eV": 21.74, "outcome": "HfCl₃ leaves", "after_fs": 275, "steps_calculated": 101, "highest_rise_of_the_group's_centre_Å": 6.75, "kinetic_energy_along_the_normal_eV": 6.14, "binding_that_remains_eV": 0.94, "spare_eV": 4.87, "gained_by_changes_of_spin_state_eV": 0.01, "drift_of_the_total_energy_%_of_the_kick": 2.1}], "the_slowest_flight_that_left": {"about": "In r²SCAN, after the kick of 17.21 eV. The rise, the kinetic energy and the pull are along the normal, for the centre of mass of the kicked atoms with any ligands that hung on them, less any that have broken away. Their moment is that within the PAW spheres, which hold only part of it.", "columns": ["fs", "rise_Å", "kinetic_energy_eV", "the_cell's_potential_energy_eV", "pull_back_eV_per_Å", "moment_μB"], "rows": [[15.9, 0.53, 14.85, 2.07, 6.78, 0.0], [32.57, 1.03, 11.66, 4.05, 5.47, 0.0], [52.89, 1.56, 9.31, 5.78, 3.78, 0.0], [73.44, 2.05, 7.3, 6.88, 4.42, 0.0], [97.57, 2.55, 5.29, 8.46, 3.53, 0.0], [124.53, 3.02, 3.72, 10.06, 3.15, 0.0], [160.53, 3.53, 2.67, 10.78, 1.04, 0.0], [199.53, 4.04, 2.29, 10.81, 0.43, 0.0], [238.53, 4.51, 2.15, 10.99, 0.3, 0.0], [280.53, 5.01, 1.9, 11.33, 0.6, 0.0], [325.53, 5.5, 1.77, 11.69, -0.22, 0.0], [370.52, 6.01, 1.92, 11.63, -0.05, 0.15]], "hardest_pull_eV_per_Å": 6.86, "at_a_rise_of_Å": 0.61, "as_HfCl₃_comes_clear": {"angle_from_the_normal_deg": 21, "kinetic_energy_of_its_sideways_motion_eV": 0.28, "kinetic_energy_of_its_rotation_and_vibration_eV": 0.19, "kinetic_energy_of_the_slab_eV": 3.66, "largest_move_of_an_atom_of_the_slab_Å": 2.38}}, "tests_of_the_method": {"The frozen removal energy in r²SCAN on a shifted 2×2 mesh": {"eV": 15.32, "difference_eV": 0.0, "difference_%": 0.0}}, "structure": {"about": "In Å, with atoms counted from 0.", "cell": [[11.87, 0.0, 0.0], [-4.945, 11.033, 0.0], [0.0, 0.0, 25.3]], "symbols": ["Cl", "Cl", "Cl", "Cl", "Cl", "Cl", "Cl", "Cl", "Cl", "Cl", "Cl", "Cl", "Hf", "Hf", "Hf", "O", "O", "O", "Hf", "Hf", "Hf", "O", "O", "O", "Hf", "Hf", "Hf", "O", "O", "O", "Hf", "Hf", "Hf", "O", "O", "O", "O", "O", "O", "O", "O", "O", "O", "O", "O", "O", "O", "O", "O", "O", "O", "Hf", "Hf", "Hf", "O", "O", "O", "Hf", "Hf", "Hf", "Hf", "Hf", "Hf", "O", "O", "O", "Hf", "Hf", "Hf", "O", "O", "O", "O", "O", "O", "O", "O", "O", "O", "O", "O", "O", "O", "O", "O", "O", "O", "Hf", "Hf", "Hf", "O", "O", "O", "Hf", "Hf", "Hf", "O", "O", "O", "Hf", "Hf", "Hf", "O", "O", "O", "Hf", "Hf", "Hf", "Cl", "Cl", "Cl", "Cl", "Cl", "Cl", "Cl", "Cl", "Cl", "Cl", "Cl", "Cl"], "positions": [[5.172, 9.465, 2.0], [4.512, 2.11, 2.0], [-1.092, 5.788, 2.001], [5.913, 6.187, 2.468], [-0.351, 2.509, 2.469], [0.31, 9.863, 2.469], [7.944, 3.608, 2.684], [-3.265, 10.963, 2.684], [2.34, 7.286, 2.684], [-3.322, 7.982, 2.99], [2.283, 4.305, 2.99], [7.888, 0.628, 2.99], [3.989, 6.012, 4.177], [9.594, 2.335, 4.177], [-1.616, 9.69, 4.177], [4.785, 4.146, 4.191], [10.39, 0.469, 4.192], [-0.821, 7.824, 4.192], [3.752, 2.41, 4.281], [4.412, 9.765, 4.281], [-1.853, 6.087, 4.281], [4.139, 0.48, 4.472], [4.799, 7.835, 4.473], [-1.466, 4.158, 4.473], [6.784, 7.429, 4.666], [0.519, 3.752, 4.666], [6.124, 0.074, 4.667], [2.44, 9.406, 4.759], [1.78, 2.051, 4.759], [8.045, 5.728, 4.76], [1.112, 7.775, 4.874], [6.717, 4.098, 4.874], [0.452, 0.42, 4.874], [0.29, 5.77, 5.122], [6.556, 9.447, 5.122], [5.896, 2.092, 5.122], [-0.585, 2.196, 5.509], [5.68, 5.873, 5.509], [0.076, 9.551, 5.509], [2.778, 6.569, 5.671], [8.383, 2.891, 5.671], [-2.828, 10.246, 5.671], [3.759, 2.913, 6.388], [4.419, 10.268, 6.388], [-1.846, 6.59, 6.388], [7.28, 7.544, 6.746], [1.015, 3.867, 6.746], [6.62, 0.189, 6.746], [0.235, 0.289, 6.978], [0.895, 7.644, 6.978], [6.5, 3.966, 6.978], [5.435, 2.033, 7.279], [6.095, 9.388, 7.279], [-0.17, 5.71, 7.279], [-1.411, 4.086, 7.462], [4.194, 0.408, 7.462], [4.854, 7.763, 7.463], [0.386, 9.67, 7.616], [5.991, 5.993, 7.616], [-0.275, 2.315, 7.616], [2.926, 7.151, 7.663], [8.531, 3.473, 7.663], [-2.679, 10.828, 7.663], [4.065, 5.369, 7.818], [-1.54, 9.046, 7.818], [9.67, 1.691, 7.818], [2.829, 3.737, 7.979], [8.434, 0.059, 7.979], [-2.776, 7.414, 7.979], [1.752, 1.819, 8.292], [8.017, 5.497, 8.292], [2.412, 9.174, 8.292], [-3.972, 9.262, 8.51], [1.633, 5.585, 8.51], [7.238, 1.907, 8.51], [4.501, 2.855, 8.872], [5.162, 10.21, 8.872], [-1.104, 6.532, 8.873], [0.526, 10.232, 9.638], [6.131, 6.555, 9.638], [-0.135, 2.877, 9.638], [-2.377, 10.934, 9.743], [8.834, 3.579, 9.744], [3.228, 7.256, 9.743], [-3.237, 7.356, 10.138], [2.368, 3.678, 10.138], [7.974, 0.001, 10.138], [2.203, 9.029, 10.4], [7.808, 5.352, 10.4], [1.543, 1.674, 10.4], [6.471, 3.735, 10.518], [0.866, 7.412, 10.519], [0.206, 0.057, 10.519], [-3.482, 9.379, 10.56], [2.123, 5.701, 10.559], [7.728, 2.024, 10.56], [4.098, 5.297, 10.821], [9.703, 1.619, 10.821], [-1.507, 8.975, 10.821], [4.493, 3.368, 10.985], [5.153, 10.723, 10.985], [-1.113, 7.045, 10.985], [3.465, 1.625, 11.084], [4.125, 8.98, 11.084], [-2.141, 5.302, 11.085], [-0.704, 10.792, 11.123], [4.901, 7.115, 11.123], [-1.364, 3.437, 11.123], [6.64, 8.822, 12.243], [0.375, 5.144, 12.243], [5.98, 1.467, 12.243], [0.315, 2.178, 12.59], [0.975, 9.534, 12.59], [6.58, 5.856, 12.59], [-2.61, 10.618, 12.807], [2.995, 6.941, 12.807], [8.6, 3.263, 12.808], [3.791, 3.652, 13.28], [-1.811, 7.33, 13.281], [4.452, 11.007, 13.28]], "held_atoms": [0, 1, 2, 3, 4, 5, 6, 7, 8, 9, 10, 11, 12, 13, 14, 15, 16, 17, 18, 19, 20, 21, 22, 23, 24, 25, 26, 27, 28, 29, 30, 31, 32, 33, 34, 35, 36, 37, 38, 39, 40, 41], "kicked_atoms": [105, 114, 112, 110], "direction_of_the_kick": [0, 0, 1], "moves_of_over_0.2_Å_by_the_end_of_the_trial_at_17.21_eV": {"O 56": [0.11, 0.03, 0.19], "Hf 67": [-0.03, 0.02, -0.2], "Hf 68": [0.15, 0.03, -0.14], "O 71": [0.29, -0.07, -0.02], "O 72": [0.1, 0.12, -0.14], "O 76": [0.17, 0.1, -0.17], "O 78": [0.24, -0.44, 0.02], "O 79": [-0.15, -0.61, 0.12], "O 80": [-0.21, -0.02, 0.22], "O 82": [-0.36, 0.02, 0.29], "O 83": [0.07, -0.18, 0.09], "O 84": [-0.16, 0.1, -0.39], "O 85": [-0.16, -0.18, 0.04], "O 86": [0.08, -0.06, -0.35], "Hf 88": [0.15, 0.17, -0.11], "Hf 89": [-0.16, -0.04, 0.13], "O 90": [-0.74, -1.56, 0.5], "O 91": [0.12, 0.03, 0.45], "Hf 93": [0.02, 0.07, -0.21], "Hf 95": [-0.14, -0.29, 0.01], "O 96": [-0.27, -0.09, 0.52], "O 97": [-0.17, -0.13, 0.28], "O 98": [-0.35, -0.04, 0.68], "Hf 99": [-0.42, -0.39, 0.51], "Hf 100": [-0.09, -0.06, -0.37], "Hf 101": [0.18, 0.24, 0.37], "O 102": [-0.69, -0.04, 0.78], "O 103": [0.31, -0.14, -0.24], "O 104": [0.21, 0.12, 0.08], "Hf 105": [-1.15, -1.08, 6.99], "Hf 106": [0.04, -0.26, 0.1], "Hf 107": [-0.15, 0.0, 0.25], "Cl 108": [0.22, -0.14, 0.0], "Cl 109": [0.33, -0.35, 0.2], "Cl 110": [-2.82, -2.76, 3.66], "Cl 111": [-0.4, -0.09, 0.28], "Cl 112": [-2.3, -1.82, 6.67], "Cl 113": [0.26, -0.14, -0.07], "Cl 114": [1.49, 0.99, 6.29], "Cl 115": [0.55, 0.32, 0.41], "Cl 116": [-0.13, -0.09, 0.24], "Cl 117": [1.0, -0.41, 0.44], "Cl 118": [0.99, -0.52, 0.5], "Cl 119": [-2.14, -0.56, -0.88]}}, "run_times": ["r²SCAN relaxation in VASP (120 atoms): 1,128 s on 32 vCPUs (AMD EPYC).", "single point in VASP (r²SCAN), 7 runs (116 to 120 atoms): 141 to 2,836 s each on 32 vCPUs (AMD EPYC, Intel Xeon).", "single points of a free atom or molecule in VASP, in several spin states (r²SCAN), 4 runs (4 atoms): 138 to 201 s each on 16 vCPUs (AMD EPYC, Intel Xeon).", "a leg of a r²SCAN trajectory in VASP, 17 runs (120 atoms): 2,021 to 5,609 s each on 32 vCPUs (AMD EPYC, Intel Xeon).", "single points in VASP (r²SCAN, r²SCAN+rVV10, PBEsol, RPBE), 2 runs (116 to 120 atoms): 327 to 784 s each on 32 vCPUs (Intel Xeon).", "single points of a free atom or molecule in VASP, in several spin states (r²SCAN, r²SCAN+rVV10, PBEsol, RPBE) (4 atoms): 331 s on 16 vCPUs (AMD EPYC).", "r²SCAN single point in VASP, with Bader's charges by critic2 (120 atoms): 164 s on 32 vCPUs (AMD EPYC).", "single points in VASP (r²SCAN, HSE06), 2 runs (116 to 120 atoms): 1,185 to 4,091 s each on 32 vCPUs (AMD EPYC).", "single points of a free atom or molecule in VASP, in several spin states (r²SCAN, HSE06) (4 atoms): 342 s on 16 vCPUs (AMD EPYC)."]}